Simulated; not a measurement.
{"formula": "InOBr", "space_group": "Pmmn", "property": "electric field gradients and quadrupole couplings", "method": {"name": "r²SCAN+rVV10", "program": "dft", "known_error": "In our tests on 74 crystals, 83 quadrupole couplings of various elements lay typically 10% from the measured ones, and within 25% four times in five, though small ones can be far off."}, "notes": ["The gradients are for atoms at rest. Vzz is the tensor's principal value of largest size. A coupling is the size of eQVzz/h, for the isotope's tabulated quadrupole moment Q (Stone, IAEA, INDC(NDS)-0833, 2021).", "Spin–orbit coupling is left out, which can move the gradients at and beside In. In our tests it moved some heavy elements' by next to nothing, and Bi's in Bi₂Se₃ by over half.", "The remaining notes are on the crystal's structure and ground state.", "The gap in r²SCAN+rVV10 is typically 20 to 30% too narrow, by our tests."], "values": {"sites": {"In": {"Vzz_1e21_V_per_m2": -6.27, "asymmetry": 0.72, "isotope": "115In", "quadrupole_coupling_size_MHz": 117, "highest_NQR_line_MHz": 18.7}, "O": {"Vzz_1e21_V_per_m2": 3.07, "asymmetry": 0.41, "isotope": "17O", "quadrupole_coupling_size_MHz": 1.9, "highest_NQR_line_MHz": 0.552}, "Br": {"Vzz_1e21_V_per_m2": -23.6, "asymmetry": 0.02, "Vzz_axis": "along b", "isotope": "79Br", "quadrupole_coupling_size_MHz": 176, "highest_NQR_line_MHz": 88.2}}}, "structure": {"origin_choice": 2, "cell": {"a": 3.632, "b": 4.054, "c": 8.655}, "sites": [["In", "2a", 0.25, 0.25, 0.1145], ["O", "2b", 0.25, 0.75, 0.0379], ["Br", "2b", 0.25, 0.75, 0.66]], "relaxed_in": "r²SCAN+rVV10", "starting_structure": "a calculated one from the Materials Project"}, "ground_state": {"method": "r²SCAN+rVV10", "program": "dft", "energy_above_hull_meV_per_atom": 0, "magnetic_order": "none"}, "notes_on_the_results": {"notes": ["By Löwdin's projections, Br's p orbital along the axis of Vzz holds 1.92 electrons, and the two across it 1.69 each on average. These counts move charge from anions to cations, so they compare only between sites with like neighbours, and to about 0.03 electron. In our tests such counts followed large changes of a gradient, but not always those of about 10%."]}, "run_times": {"this_property": ["r²SCAN+rVV10 single point with electric field gradients (6 atoms, 294 k-points): 9 s on 4 vCPUs (AMD EPYC).", "r²SCAN+rVV10 single point (6 atoms, 294 k-points): 10 s on 4 vCPUs (AMD EPYC).", "Together these used 76 vCPU-seconds."]}}